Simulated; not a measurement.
{"formula": "Au3In4", "space_group": "C2/m", "property": "relaxed structure and formation energy", "method": {"name": "r²SCAN", "program": "our DFT code", "known_error": "On alloys and other crystals with few anions or none in our tests, it missed measured formation enthalpies by 0.05 eV per atom and volumes by 1.5% on average. Its competing phases and elements may have used one too. Put on one zero, their energies agreed within 0.13 meV per atom in nine of ten, but about one magnetic run in fifty ended in another state."}, "notes": ["A learned potential took the relaxation's first steps, and DFT finished it. No distortion of lower symmetry was looked for, except any that an order of spins or orbitals brings, so the crystal may be unstable against one.", "The values with spin–orbit coupling rest on a further run, with no atom moved. All the others leave it out. In our tests on six compounds, our DFT code and VASP differed by 0.01 eV per atom on average in the coupling's effect on the formation energy.", "The hull is built from a list of measured and predicted phases of these elements, in the same method. Most of those were relaxed by a learned potential and then loosely by DFT, which in a few left the potential's cell as it was.", "In our tests the cohesive energies of 22 transition metals missed by 0.4 eV per atom on average, and a compound carries its elements' errors in proportion.", "The states at the Fermi level are averaged over about 0.1 eV.", "A label such as Au1 counts that element's sites, in the structure's order.", "The formation energy is relative to fcc Au and tetragonal In."], "values": {"formation_energy_eV_per_atom": -0.293, "energy_above_hull_meV_per_atom": 1, "cohesive_energy_eV_per_atom": 3.13, "band_gap_eV": 0.0, "states_at_fermi_level_per_eV_per_atom": 0.36, "unenhanced_sommerfeld_coefficient_mJ_per_K2_per_mol_of_atoms": 0.84, "density_g_per_cm3": 10.87, "volume_Å3_per_atom": 22.93, "magnetic_order": "none", "formation_energy_with_spin_orbit_eV_per_atom": -0.31, "band_gap_with_spin_orbit_eV": 0.0, "states_at_fermi_level_with_spin_orbit_per_eV_per_atom": 0.34, "dimensions_of_bonding": 3, "is_polar": false, "nearest_neighbours_Å": {"Au–In": 2.76, "Au–Au": 2.77}, "neighbours": {"Au1": "2 Au at 2.77 Å and 6 In (4 at 2.89 and 2 at 2.90 Å)", "Au2": "7 In at 2.76 to 2.92 Å and 1 Au at 2.77 Å", "In1": "4 Au (1 at 2.76, 2 at 2.77 and 1 at 2.87 Å) and 6 In (3 at 3.13 to 3.14 and 3 at 3.55 to 3.57 Å)", "In2": "6 Au (2 at 2.89, 1 at 2.90 and 3 at 2.92 Å) and 3 In (2 at 3.55 and 1 at 3.57 Å)"}, "lowest_mixture_of_other_formulas": [{"formula": "AuIn", "space_group": "Cmcm", "share_of_atoms": 0.571, "formation_energy_eV_per_atom": -0.28, "structure_is_from": "our own calculations"}, {"formula": "AuIn2", "space_group": "Fm-3m", "share_of_atoms": 0.429, "formation_energy_eV_per_atom": -0.312, "structure_is_from": "the Materials Project"}], "energy_above_that_mixture_meV_per_atom": 1}, "structure": {"cell": {"a": 7.676, "b": 4.42, "c": 9.79, "beta": 104.9}, "sites": [["Au", "2a", 0, 0, 0], ["Au", "4i", 0.0974, 0, 0.2925], ["In", "4i", 0.1986, 0, 0.5962], ["In", "4i", 0.3804, 0, 0.1429]], "relaxed_in": "r²SCAN", "before_relaxation": {"source": "a calculated one from the Alexandria database", "space_group": "C2/m", "cell": {"a": 8.009, "b": 4.364, "c": 9.898, "beta": 105.33}, "sites": [["Au", "2a", 0, 0, 0], ["Au", "4i", 0.0947, 0, 0.2929], ["In", "4i", 0.1931, 0, 0.5969], ["In", "4i", 0.3711, 0, 0.1418]]}}, "notes_on_the_results": {"notes": ["The crystal's structure is within 0.1 Å of space group R-3m.", "Another structure of this formula, one from Alexandria in space group C2/m, lies 3 meV per atom above the crystal, which counts as a tie, and has nearly the same volume.", "No lower state came from starting with parallel spins."]}, "run_times": {"relaxation_and_ground_state": ["The learned potential PET-MAD, first guess at the structure, which DFT may not use (7 atoms): 10 s on 4 vCPUs (AMD EPYC).", "Our DFT code, r²SCAN single point, 4 runs (7 atoms): from 9 s (192 k-points, light settings) to 15 s (192 k-points, spin-polarised, light settings) on 4 vCPUs (AMD EPYC), summing to 44 s.", "Our DFT code, r²SCAN relaxation, 2 runs (7 atoms): 17 s (240 k-points, 8 steps) and 24 s (605 k-points, 6 steps) on 16 vCPUs (AMD EPYC).", "Our DFT code, r²SCAN single point with band energies (7 atoms, 288 k-points, bands at 396 k-points): 12 s on 16 vCPUs (AMD EPYC).", "Our DFT code, r²SCAN single point with density of states (7 atoms, 144 k-points, 1,152-point k-mesh for the density of states): 9 s on 16 vCPUs (AMD EPYC).", "Our DFT code, r²SCAN+SOC single point with density of states (7 atoms, 144 k-points, 1,152-point k-mesh for the density of states): 24 s on 16 vCPUs (AMD EPYC).", "Together these used 27 vCPU-minutes."]}}